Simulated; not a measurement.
{"formula": "Ba2Co2F11", "space_group": "P3_2", "property": "effective masses", "method": {"name": "r²SCAN+U without spin–orbit coupling or phonons, as the bare bands' conductivity masses, averaged over each edge's carriers at 300 K", "program": "The DFT code and BoltzTraP2 26.3.1"}, "notes": ["A carrier's mass is the harmonic mean over directions.", "The distance to the next band is the least at one k-point, among the states within 0.1 eV of the edge.", "A density-of-states mass is that of one band with both spins which would hold as many carriers.", "The moments are held in their order, which a real crystal may have lost at 300 K. Another order, even of nearly the same energy, can halve or double a heavy mass.", "Values are capped at 50 mₑ. A heavier mass is only rough, and the interpolation's noise can make it far too light.", "These masses can depend strongly on the U, and with the same U two codes differed by a quarter in one of our tests. Real carriers in such a crystal may hop as small polarons, which are left out.", "Coordinates of k are in the reciprocal axes of the conventional cell.", "The remaining notes are on the crystal's structure and ground state.", "In our tests on five chlorides and bromides, the gap in r²SCAN with a U was up to 1.5 eV too narrow. We have tested no fluoride, whose gap may be several eV too narrow.", "r²SCAN+U can choose the wrong magnetic order, or give one to a crystal that really has none."], "caution": "Some of these results are doubtful; see the notes after them.", "structure": {"cell": {"a": 7.5, "c": 14.23}, "sites": [["Ba", "3a", 0.0215, 0.2261, 0], ["Ba", "3a", 0.496, 0.1677, 0.8293], ["Co", "3a", -0.0043, 0.7168, 0.9529], ["Co", "3a", 0.0828, 0.5348, 0.7715], ["F", "3a", -0.0192, 0.5491, 0.6524], ["F", "3a", 0.0382, 0.6126, 0.2356], ["F", "3a", 0.0196, 0.1412, 0.5623], ["F", "3a", 0.1647, 0.7908, 0.0657], ["F", "3a", 0.1697, 0.6171, 0.9113], ["F", "3a", 0.1983, 0.0302, 0.6791], ["F", "3a", 0.2273, 0.5494, 0.4232], ["F", "3a", 0.3843, 0.1003, 0.1648], ["F", "3a", 0.4003, 0.2931, 1.0175], ["F", "3a", 0.3831, 0.26, 0.4899], ["F", "3a", 0.553, 0.3862, 0.6728]], "relaxed_in": "r²SCAN+U (U = 2.3 eV on Co)", "starting_structure": "a calculated one from the Materials Project"}, "values": {"electron_mass_mₑ": "over 50", "electron_masses_by_direction_mₑ": {"in the ab plane": "over 50", "along c": "over 50"}, "electron_density_of_states_mass_mₑ": 22, "effective_density_of_conduction_states_at_300_K_per_cm3": 2.5e+21, "conduction_bottom_at": "near k = (0.67, −0.33, 0.43)", "distance_to_the_next_conduction_band_of_its_spin_eV": 0.0, "distance_to_the_conduction_bottom_of_the_other_spin_eV": 0.38, "hole_mass_mₑ": "over 50", "hole_masses_by_direction_mₑ": {"in the ab plane": "over 50", "along c": 39}, "hole_density_of_states_mass_mₑ": 16, "effective_density_of_valence_states_at_300_K_per_cm3": 1.6e+21, "valence_top_at": "Γ", "distance_to_the_next_valence_band_of_its_spin_eV": 0.0, "distance_to_the_valence_top_of_the_other_spin_eV": 0.15}, "ground_state": {"method": "r²SCAN+U", "program": "dft", "energy_above_hull_meV_per_atom": 137, "magnetic_order": "ferrimagnetic"}, "notes_on_the_results": {"notes": ["Electrons, whose edge lies at a point near k = (0.67, −0.33, 0.43): 2000 mₑ in the ab plane and 240 along c, with a harmonic mean of 570. Their density-of-states mass, that of one band with both spins which would hold as many carriers as all their valleys do, is 21.7 mₑ. At the edge's own wavevector, the next band of its spin lies 0.02 eV higher. Among the states within 0.1 eV of the edge, that vertical distance falls to zero. The other spin's edge lies about 0.38 eV higher.", "Holes, whose edge lies at Γ: 930 mₑ in the ab plane and 38.8 along c, with a harmonic mean of 110. Their density-of-states mass, that of one band with both spins which would hold as many carriers as all their valleys do, is 15.7 mₑ. At the edge's own wavevector, the next band of its spin lies 0.05 eV lower. Among the states within 0.1 eV of the edge, that vertical distance falls to zero. The other spin's edge lies about 0.15 eV lower.", "HSE06 puts the conduction bottom at L, so the electrons' masses may differ from these.", "The gap of these bands, 2.16 eV, is well under HSE06's, 4.00, but HSE06 can overstate the gaps of such compounds, so either may be the nearer.", "The interpolation failed our checks on a uniform k-mesh of 75 points, so these masses are from one of 243, with any finer points near the band edges.", "The remaining notes are on the crystal's structure and ground state.", "The crystal's relaxation moved far from the starting structure.", "Another structure of this formula, one from the Materials Project in space group P3_2 too but with its atoms arranged differently, lies 31 meV per atom below the crystal."], "on_the_method": {"known_error": "We have no test on magnets or on bands as narrow as its electrons' and holes', whose masses depend strongly on the functional and the U, and whose real carriers often hop as small polarons."}}, "run_times": {"this_property": ["r²SCAN+U single point with band energies, 13 runs (45 atoms, 72 k-points, spin-polarised): from 51 s (bands at 1 k-point) to 5.9 min (bands at 160 k-points) on 16 vCPUs (AMD EPYC), summing to 52 min.", "BoltzTraP2, band interpolation and Boltzmann transport, 2 runs (45 atoms, 26 bands): 5 s (30 irreducible k-points) and 5 s (159 irreducible k-points) on 4 vCPUs (AMD EPYC).", "Together these used 14 vCPU-hours."]}}